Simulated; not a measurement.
{"formula": "Mg2AgAuGa", "space_group": "P2_1/m", "property": "orbital make-up of the electronic states", "method": {"name": "r²SCAN, with Löwdin's projections of the states", "program": "our DFT code", "known_error": "In our tests on 61 crystals, our DFT code and VASP agreed within 0.05 eV on a centre and 1 point on a share nine times in ten, but another choice of orbitals often changes a share by 10 to 60% of itself, and typically moves a centre by 0.1 eV, or by 0.3 for an early metal's d and 0.7 for a metal's p."}, "notes": ["Our DFT code projects the states on free atoms' orbitals, made orthogonal by Löwdin's method, and our own script averages over energy, so counts and shares are approximate.", "A shell's centre is the mean energy of the middle 80% of its filled states, over all its element's atoms, and its marks are the means around their 10% and 90% points. Its count includes its share of the bonds, so a formally empty shell has one too.", "Energies are from the Fermi level, and states are counted down to −12 eV, or −17 for Ga 4s and Ga 4p. A shell may have gaps between its marks, so its centre is a mean and needn't be a level. Weight in a distant band can pull a mark far out, and the centre too.", "Densities of states are of both spins, and are converged to about 5%, except beside narrow peaks and in dips. Those at the Fermi level are averaged over about 0.1 eV, so beside a steep edge they take in its tail.", "These states are calculated without spin–orbit coupling, which would split Au 5d."], "caution": "Some of these results are doubtful; see the notes after them.", "structure": {"cell": {"a": 5.955, "b": 4.365, "c": 7.518, "beta": 111.21}, "sites": [["Mg", "2e", 0.0278, 0.25, 0.1956], ["Mg", "2e", 0.6088, 0.25, 0.4162], ["Ag", "2e", 0.1025, 0.25, 0.6151], ["Au", "2e", 0.653, 0.25, 0.8044], ["Ga", "2e", 0.3385, 0.25, 0.9829]], "relaxed_in": "r²SCAN", "starting_structure": "a calculated one from the Alexandria database"}, "values": {"filled_shells": {"Ag 4d": {"electrons_per_atom": 9.8, "centre_eV": -5.42, "lower_mark_eV": -6.3, "upper_mark_eV": -4.4}, "Au 5d": {"electrons_per_atom": 9.7, "centre_eV": -5.31, "lower_mark_eV": -6.2, "upper_mark_eV": -4.1}, "Ga 4s": {"electrons_per_atom": 1.4, "centre_eV": -6.44, "lower_mark_eV": -9.7, "upper_mark_eV": -1.6}, "Ga 4p": {"electrons_per_atom": 2.8, "centre_eV": -3.49, "lower_mark_eV": -7.4, "upper_mark_eV": -0.6}}, "states_at_the_fermi_level_per_eV_per_atom": 0.28, "mean_states_per_eV_per_atom_in_ranges_from_the_fermi_level": {"−1.5 to 0 eV": 0.33, "−0.3 to 0 eV": 0.29, "0 to 0.3 eV": 0.25, "0 to 1.5 eV": 0.26}, "shares_at_the_fermi_level_percent": {"Ga 4p": 31, "Au 5d": 4, "Ga 4s": 4, "Ag 4d": 2, "the rest": 58}, "states_at_the_fermi_level_per_eV_per_atom_of_its_element": {"Ag 4d": 0.033, "Au 5d": 0.061, "Ga 4s": 0.06, "Ga 4p": 0.43}}, "ground_state": {"method": "r²SCAN", "program": "our DFT code", "energy_above_hull_meV_per_atom": 41, "magnetic_order": "none"}, "notes_on_the_results": {"notes": ["Within 1.5 eV of the Fermi level the density of states, per eV and atom and averaged over about 0.1 eV, is highest (0.36) at −0.85 eV. Within 1.5 eV of the Fermi level it is lowest (0.24) at +0.25 eV.", "The rest of the states lies in shells that aren't named, such as most elements' outer s, or in no orbital, as between the atoms. At the Fermi level it is so large that the named shells are a poor description. Most metals' empty p shells aren't projected on, so their neighbours' counts and shares take in part of that weight."]}, "run_times": {"this_property": ["Our DFT code, r²SCAN single point with density of states (10 atoms, 280 k-points, 1,800-point k-mesh for the density of states): 44 s on 16 vCPUs (AMD EPYC)."]}}